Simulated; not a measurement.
{"film": "amorphous In–Ga oxide (In:Ga = 1:2)", "defect": "an oxygen vacancy", "method": "Plane-wave PAW DFT in VASP 6.6.1, with the potentials In_d, Ga_d_GW, Zn, O and H, at 450 eV, in a periodic amorphous cell of about 72 metal atoms, made self-consistent at the one k-point (¼, ¼, ¼). Each run begins with a rough one in PBEsol, which in a charged cell gives a BRMIX warning, as it starts from neutral atoms. Every run is a single point at a structure that r²SCAN relaxed in our DFT code, in a cell that a learned potential had quenched. A defect's structure is a minimum from a search about one site. It needn't be the lowest there, nor its charge the stable one. The cell has one defect for about 100 O, and a uniform background cancels any charge. Its O are matched to the perfect film's by the least movement, which also names any vacant site, and a distance from the defect is from the nearest of that site and its H. r²SCAN and LAK are meta-GGAs, and HSE06 is a screened hybrid. A quadrupole coupling, as NMR sees it, is C_Q = eQV_zz/h, where V_zz is the largest principal value in size of the electric field gradient at the nucleus, with the atoms at rest and no spin. η is that tensor's asymmetry, from 0 to 1, and near 1 the sign of C_Q means little. Q is 2.85783 for ²H, −25.58 for ¹⁷O, 772 for ¹¹⁵In, 107 for ⁷¹Ga and 122 for ⁶⁷Zn, in mb (Pyykkö, Mol. Phys. 116, 1328, 2018), the last good to 8%. The cores are frozen, so their polarisation is left out. The atoms described are any H, any hydroxyl's O, the nearest metal to any H on metal and, where electrons are trapped, the nearby metal or pair of metals whose spheres gain most s electrons in r²SCAN. Beside an H, those must also match the metals that hold the electrons in our DFT code. If that leaves no O or no metal, the most changed one is added, which is that within 4 Å whose 1s level the defect moves most, up or down. In, Ga and Zn count as bonded to O within 2.65, 2.35 and 2.5 Å, and to H within 2.45, 2.2 and 2.25, and H to O within 1.3.", "film's_making": "The film is modelled by 8 cubic, periodic and stoichiometric cells of 180 atoms, with no surface and no hydrogen of their own. A learned potential cooled each from a melt, at 10 K/ps from 1,900 to 700 K, at no pressure. r²SCAN relaxed the cells to zero pressure, though a cube keeps a shear stress of about 1 GPa, and aged them: it put a vacancy (neutral, and +2) or a proton at each O, or a hydride beside each metal atom, relaxed, undid that and relaxed again, and kept any form that was over 0.04 eV lower with no O–O or metal–metal bond. A wider search can still find lower ones. A sputtered or ALD film isn't made so, and its structure may differ.", "known_errors": "Against PySCF's r²SCAN with all electrons in 11 small molecules, the gradients at In, Ga and Zn were on average 10 to 12% too small with the usual potentials, and 2 to 4% with semicore ones, which free the next s and p shells. With either they were about 4% too small at O, and 3% too large at H. In four cells of amorphous InGaZnO₄, semicore potentials raised In's by 10%, Ga's by 9% and Zn's by 4%. No value here is corrected for that. In five defects' cells with the usual potentials, a cutoff of 600 eV or four k-points moved an element's in r²SCAN by under 1% on average. No larger cell was tried, and no second code has repeated a film.", "lab_check": "Against seven measured couplings of Zn, Ga and O in crystalline oxides and hydroxides, r²SCAN's median miss was 20%, which misses our bar of 15%, LAK's 20% and HSE06's 18%. r²SCAN's were 20 to 26% too small at three Ga, 43% at the one Zn, and up to 17% too large at three O. With semicore potentials, which we tried afterwards, its median miss was 18%. We found none at In or H, or in a film.", "series": "Quadrupole couplings: oxygen vacancies in amorphous In–Ga oxide (In:Ga = 1:2)", "cell": {"name": "cell 2, site 159", "atoms_with_no_defect": "In24 Ga48 O108", "side_Å": 13.1, "film's_density_g/cm³": 5.82}, "charge": "0", "metals_about_the_vacant_site_in_the_perfect_film": "In4", "atoms_within_4_Å_of_the_defect_or_described_below,_by_their_numbers_in_this_cell,_xyz_in_Å": "the vacant site: 0.00 0.00 0.00; In 17: 1.36 0.30 -1.31; O 79: -1.74 1.01 0.29; In 20: 0.07 2.02 0.70; In 22: -1.56 -0.07 -1.48; O 138: 2.17 -0.51 1.66; O 104: -0.34 -1.89 -2.17; O 75: -0.20 0.82 -2.84; O 146: -2.41 -1.87 -0.73; O 133: -0.96 -1.30 2.80; O 142: 0.84 -3.04 0.83; Ga 43: 2.44 -2.07 0.69; O 82: 2.69 -1.54 -1.10; O 96: 2.99 1.49 -0.64; O 100: 1.67 2.47 1.88; In 15: 1.02 -0.93 3.37; In 6: -1.16 -3.03 1.69; Ga 26: -2.84 1.71 1.56; O 105: -1.31 2.38 2.56; In 23: 3.42 1.19 1.35; O 167: -0.47 3.85 -0.37", "nuclei": [{"nucleus": "¹⁷O of atom 146", "is": "the most changed O within 4 Å", "neighbours_(and_how_many_O_each_metal_has)": "Ga at 1.85 Å (4 O), Ga at 1.98 Å (5 O), In at 2.13 Å (5 O)", "from_the_defect_Å": 3.13, "in_the_perfect_film": "Ga at 1.92 Å (4 O), In at 2.11 Å (5 O), In at 2.14 Å (6 O), Ga at 2.23 Å (6 O)", "moved_from_there_Å": 0.36, "in_the_perfect_film_in_r²SCAN": {"C_Q_MHz": 1.47, "η": 0.58}, "C_Q_MHz": {"r²SCAN": 3.5, "LAK": 3.22, "HSE06": 3.67}, "η": {"r²SCAN": 0.22, "LAK": 0.28, "HSE06": 0.19}}, {"nucleus": "¹¹⁵In of atom 17", "is": "a metal with a share of the trapped electrons", "neighbours": "O at 2.13, 2.24 and 2.28 Å; nearest metal In at 2.94 Å", "from_the_defect_Å": 1.91, "in_the_perfect_film": "O at 2.11, 2.14, 2.15, 2.21, 2.33 and 2.38 Å; nearest metal In at 3.10 Å", "moved_from_there_Å": 0.63, "s_electrons_gained_in_r²SCAN": 0.21, "in_the_perfect_film_in_r²SCAN": {"C_Q_MHz": 166, "η": 0.99}, "C_Q_MHz": {"r²SCAN": -258, "LAK": -250, "HSE06": -265}, "η": {"r²SCAN": 0.66, "LAK": 0.71, "HSE06": 0.68}}, {"nucleus": "¹¹⁵In of atom 20", "is": "a metal with a share of the trapped electrons", "neighbours": "O at 2.04, 2.11, 2.18 and 2.35 Å; nearest metal In at 2.94 Å", "from_the_defect_Å": 2.14, "in_the_perfect_film": "O at 2.01, 2.09, 2.20, 2.23 and 2.26 Å; nearest metal Ga at 3.04 Å", "moved_from_there_Å": 0.16, "s_electrons_gained_in_r²SCAN": 0.07, "in_the_perfect_film_in_r²SCAN": {"C_Q_MHz": -410, "η": 0.43}, "C_Q_MHz": {"r²SCAN": -303, "LAK": -293, "HSE06": -318}, "η": {"r²SCAN": 0.42, "LAK": 0.5, "HSE06": 0.46}}], "other_atoms_within_4_Å": {"columns": "the atom (and its neighbours), its distance from the defect in Å, C_Q in MHz in the perfect film in r²SCAN, the same here in r²SCAN, LAK and HSE06, and η here in r²SCAN", "rows": ["O 79 (In2Ga) 2.03 4.35 5.16 4.64 5.41 0.52", "In 22 (5 O) 2.15 117 -153 -151 -162 0.86", "O 138 (In2Ga) 2.78 6.37 5.57 5.19 5.85 0.05", "O 104 (In2Ga) 2.90 4.83 5.02 4.68 5.29 0.30", "O 75 (In2Ga) 2.96 4.30 3.90 3.66 4.01 0.65", "O 133 (In2Ga) 3.23 5.12 5.09 4.59 5.40 0.49", "O 142 (InGa2) 3.27 5.14 5.14 4.85 5.34 0.71", "Ga 43 (4 O) 3.27 9.6 5.1 5.0 5.2 0.83", "O 82 (InGa2) 3.29 5.37 5.06 4.75 5.27 0.20", "O 96 (In2Ga) 3.40 4.67 3.65 3.25 3.84 0.53", "O 100 (In2Ga) 3.53 5.93 5.92 5.48 6.13 0.83", "In 15 (5 O) 3.64 125 114 111 120 0.87", "In 6 (5 O, was 6 O) 3.66 247 -382 -378 -404 0.51", "Ga 26 (4 O) 3.66 23.8 19.7 19.8 20.5 0.43", "O 105 (In2Ga2) 3.73 2.18 3.21 3.06 3.28 0.28", "In 23 (5 O) 3.86 -194 -161 -159 -168 0.75", "O 167 (InGa2) 3.90 6.43 6.09 5.61 6.36 0.44"]}, "run_times": ["r²SCAN ground state, with core levels and field gradients, in VASP, 2 runs (179 to 180 atoms): 645 to 780 s each on 16 vCPUs (AMD EPYC, Intel Xeon).", "LAK ground state, with core levels and field gradients, in VASP (179 atoms): 884 s on 16 vCPUs (Intel Xeon).", "HSE06 ground state, with core levels and field gradients, in VASP (179 atoms): 3,273 s on 16 vCPUs (AMD EPYC)."]}